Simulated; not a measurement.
{"formula": "LiNbO3", "space_group": "R3c", "property": "point defect", "of": {"defect": "H on O's site"}, "method": {"name": "HSE06 supercell at one k-point, with the atoms relaxed from where r²SCAN left them after a search in PBEsol, and corrected for its size, with r²SCAN's changes of energy in a larger supercell of 190 atoms", "program": "VASP 6.6.1, with our DFT code for the band gap and the permittivities, and pydefect 0.10.1 for the correction", "known_error": "This sort of defect wasn't checked systematically, but donors' levels deeper than 0.1 eV were 0.3 eV from measured ones on average, and anion vacancies' 0.5 eV; those tests had no larger supercell and no relaxation in the hybrid. This method failed a later check on impurities of many sorts, though it would have passed without the cases in Ge. It missed 11 of 52 measured levels, and we allowed at most a fifth. With each missed one put at a band edge, it was off by 17% of the gap on average, and a guess of mid-gap by 24%. That leaves out 54 more, which it hadn't settled or hadn't been run for. Of the 33 in hosts other than Ge it missed 2, and was off by 9%, against that guess's 24%."}, "notes": ["Charges from +1 to −1 were calculated, in a supercell of 80 atoms whose images lie 10.3 Å apart. There, at one mean-value k-point, away from Γ, VASP relaxed 14 defect structures with PBEsol, and then, with r²SCAN, the best at each charge that the defect held. A relaxation stops, often at its first step in the second functional, once it is predicted to gain under 4 meV more in the first or 8 meV in the second, and that gain is counted. One that runs out of steps may have up to 50 meV left. The size correction (after Kumagai and Oba) uses a static permittivity of 24 to 39 by axis.", "Only the nearest neighbours are listed, so longer bonds may be left out.", "In such a compound of Nb, HSE06's gap may be too wide as well as too narrow, and the levels' depths err with it.", "The remaining notes are on the crystal's structure and ground state.", "In a wide-gap oxide of Ti, V, Nb, Ta, Mo or W, the gap in r²SCAN is typically 0 to 15% below the measured edge of absorption, by our tests."], "caution": "Some of these results are doubtful; see the notes after them.", "structure": {"cell": {"a": 5.137, "c": 13.885}, "sites": [["Li", "6a", 0, 0, 0], ["Nb", "6a", 0, 0, 0.2178], ["O", "18b", 0.0448, 0.3436, 0.2808]], "relaxed_in": "r²SCAN", "starting_structure": "a measured one from the Crystallography Open Database"}, "values": {"host_band_gap_eV": 5.12, "stable_charges": [1, 0], "further_charges_may_be_stable": true, "transition_levels": [{"charges": "+1/0", "above_valence_band_eV": 4.14, "below_conduction_band_eV": 0.98}], "capture_of_a_carrier": {"charge_before": 0, "captures": "hole", "zero_phonon_line_eV": 4.14, "relaxation_energy_eV": 0.98, "mean_phonon_energy_meV": 90, "huang_rhys_factor": 10.9, "classical_barrier_to_nonradiative_capture_eV": 2.57, "emission_peak_if_radiative_eV": 3.17, "emission_width_at_300_K_eV": 0.72}}, "ground_state": {"method": "r²SCAN", "program": "our DFT code", "energy_above_hull_meV_per_atom": 0, "magnetic_order": "none"}, "notes_on_the_results": {"notes": ["VASP then relaxed the perfect cell and three of the defect's structures in HSE06, on the same lattice. The perfect cell's atoms moved by up to 0.03 Å, which gained 0.18 eV, and the defect's structures were given the same moves beforehand. The valence-band top is the perfect cell's highest level, moved by r²SCAN's step from its k-point to the true top. The gap of 5.12 eV is HSE06's by our DFT code on r²SCAN's structure, plus the 0.09 eV by which relaxing widened it at the cell's k-point.", "A carrier is widely spread in the hybrid. In so small a cell its exchange with itself and the size correction then make its level too deep, so that isn't settled.", "A charge of −1 isn't counted, since its last carriers are probably the band's own, which only so small a cell holds near the defect.", "With r²SCAN, VASP also relaxed the states that are stable or nearly so in a larger supercell, of 190 atoms whose images lie 13.7 Å apart, and corrected them likewise. That changed their energies by −0.02 eV at +1 and −0.05 eV at 0. HSE06 wasn't run in that cell, and its energies at those charges are given the same changes.", "As the Fermi level rises through the gap, the defect's charge seems to go from +1 to 0, then −1. (+1/0) lies 4.14 eV above the valence-band top and 0.98 eV below the conduction-band bottom. (0/−1) isn't settled, and came out 4.94 eV above the valence-band top and 0.18 eV below the conduction-band bottom.", "Counting from the valence-band top, the study from r²SCAN's energies, in HSE06's gap of 5.03 eV on r²SCAN's structure, has (+1/0) at 4.19 eV. Not all of that study's levels are settled.", "At a charge of +1, it has 2 Nb at 2.02 to 2.20 Å and 2 Li at 2.26 to 2.32 Å, where O had 2 Nb at 1.86 to 2.13 Å and 2 Li at 2.07 to 2.25 Å. At a charge of 0, with one unpaired electron and 77% of the atoms' spin on one Nb, it has 2 Nb at 1.98 to 2.14 Å and 2 Li at 2.22 to 2.35 Å, where O had 2 Nb at 1.86 to 2.13 Å and 2 Li at 2.07 to 2.25 Å. At a charge of −1, it has 2 Nb at 2.05 to 2.08 Å and 2 Li at 2.22 to 2.34 Å, where O had 2 Nb at 1.86 to 2.13 Å and 2 Li at 2.07 to 2.25 Å.", "The defect's own relaxation in HSE06 gained 0.01 eV at +1, 0.08 eV at 0 and 0.04 eV at −1. At a charge of −1 a carrier has a wide orbital, which in so small a cell gains up to 0.15 eV too much by exchange with itself, so it may be bound that much less.", "At a charge of 0 the defect can capture a hole from the valence-band top, which frees 4.14 eV. The atoms then move, by 1.9 amu^½ Å in mass-weighted distance, and give 0.98 eV to phonons, so the emission peaks at 3.17 eV. Of that relaxation, 0.36 eV is the correction for the cell's size, mostly for the ions' polarisation beyond it. The motion and its forces are only those within the cell. By the forces that set off that motion, the phonons' mean energy is 90 meV, and so the Huang–Rhys factor is 11. That makes the band 0.70 eV wide at half its height in the cold, and 0.72 eV at 300 K. The two states' parabolas cross 2.6 eV up, which is the classical barrier to capture without light. Any error in HSE06's gap passes into these energies. Stiff modes rule the phonons' mean energy, so the Huang–Rhys factor is a lower bound. In our one test, HSE06 put the emission of C in GaN 0.6 eV too low.", "At a charge of −1 the extra electrons spread widely from each of the search's usual starting structures that settled in PBEsol, whose conduction band lies too low. So four distorted starting structures were relaxed again at a k-point where that band lies 0.20 eV higher. None gave a settled structure with those electrons localised in the gap. A DX centre isn't ruled out.", "The functionals r²SCAN and HSE06 agree that this defect can turn positive (a donor level), and that it is stable at a charge of +1 and 0. A level counts here however deep it is, and needn't dope the crystal. Further charges may be stable in each. The defect has no settled list of charges in DD-RSH-CAM. No level has a value in two of them. These results aren't independent: each hybrid starts from r²SCAN's structures and spins and tries no other charge, and r²SCAN takes HSE06's band edges."]}, "run_times": {"this_property": ["Our DFT code, r²SCAN single point (10 atoms, 108 k-points): 6 s on 4 vCPUs (AMD EPYC).", "Our DFT code, HSE06 single point with band energies (10 atoms, 4×4×4 k-mesh, bands at 5 k-points): 23 s on 16 vCPUs (AMD EPYC).", "Our DFT code, r²SCAN single point with band energies (10 atoms, 6×6×6 k-mesh, bands at 4 k-points): 8 s on 4 vCPUs (AMD EPYC).", "Our DFT code, r²SCAN DFPT Γ-point phonons, permittivity and Born charges with their ground state (10 atoms, 108 k-points, further k-points of its own for the field's response): 26 s on 4 vCPUs (AMD EPYC 9R45).", "pydefect, finite-size charge corrections, 19 runs: 2 to 4 s each on 4 vCPUs, summing to 48 s.", "Its runs, timed or not, include those on the perfect crystal, and the semilocal search for the defect's structures."]}}